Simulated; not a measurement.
{"formula": "Ir2Al8Ge", "space_group": "C2/m", "property": "optical response and colour of a metal", "method": {"name": "r²SCAN", "program": "dft", "known_error": "In our tests on 21 metals, its reflectance near 633 nm missed the measured one by 4 percentage points in the median, but by 19 to 28 in copper, TiN and AuAl₂, and in an earlier test by 38 in VN."}, "notes": ["The spectrum is that of independent particles, without local fields or spin–orbit coupling. The free electrons' damping isn't calculated, but taken as 0.1 eV. The transitions between bands are smeared by 0.1 eV, and their lifetimes, which would smooth peaks and dips, are left out.", "A reflectance is a flat surface's at normal incidence, and the colour is that of its mirror reflection in daylight. They and ε are means over polarisations. The film is free-standing and has that mean ε, and the sunlight is AM1.5G. The sphere is far smaller than the wavelength, and a value for a range is a mean over photon energy.", "The lowest plasmon is taken as the first energy at which ε₁ rises through zero with an ε₂ under 2, or under 5 if that zero is sharp. The strongest peak of energy loss can lie far higher. Over 8 eV ε₁ often grazes zero, so the plasmon can be many eV wide, and another zero could have counted. Its energy hasn't been tested against measurement."], "values": {"unscreened_plasma_energy_of_free_electrons_eV": 4.18, "least_unscreened_plasma_energy_over_polarisations_eV": 3.78, "polarisation_of_plasmon_and_onset": "in the direction in which the crystal conducts best", "lowest_plasmon_eV": 18.55, "interband_onset_eV": null, "reflectance_percent": {"450 nm": 59, "550 nm": 55, "633 nm": 54, "650 nm": 53}, "permittivity_at_633_nm": {"ε1": 16, "ε2": 28}, "interband_ε2": {"0.5 eV": 25, "0.75 eV": 25, "1 eV": 18, "1.25 eV": 18, "1.5 eV": 21, "2 eV": 28, "3 eV": 28, "5 eV": 11}, "colour_CIELAB": {"L*": 79, "a*": 0, "b*": -3, "C*": 3}, "sunlight_absorbed_by_an_opaque_piece_percent": 45, "daylight_through_a_10_nm_film_percent": 14, "width_of_hyperbolic_range_eV": 0.0, "absorption_of_a_small_sphere_in_water_um2_per_um3": {"400 to 700 nm": 7.6, "700 to 1350 nm": 4.1}, "mean_interband_ε2_from_800_to_2500_nm": 21}, "structure": {"cell": {"a": 6.921, "b": 14.267, "c": 4.696, "beta": 132.55}, "sites": [["Ir", "4g", 0, 0.3431, 0], ["Al", "4h", 0, 0.1027, 0.5], ["Al", "4i", 0.4462, 0, 0.6971], ["Al", "8j", 0.2473, 0.3139, 0.7501], ["Ge", "2a", 0, 0, 0]], "relaxed_in": "r²SCAN", "starting_structure": "a calculated one from the Alexandria database"}, "ground_state": {"method": "r²SCAN", "program": "dft", "energy_above_hull_meV_per_atom": 72, "magnetic_order": "none"}, "notes_on_the_results": {"notes": ["The free electrons' plasma energy is 4.18 eV (4.8 nearly perpendicular to the bc plane, 3.9 at 4° from c and 3.8 along b). The plasmon is given for light polarised in the direction in which the crystal conducts best. That polarisation's ε₁ first rises through zero at 1.08 eV, but with an ε₂ of 16 that is too damped to count as a plasmon. The lowest zero that is sharp, or has little loss, is the plasmon at 18.55 eV.", "Up to 8 eV, the mean ε₂ of the transitions between bands has a local peak of 31 at 2.6 eV. For light polarised in the direction in which the crystal conducts best, the ε₂ of the transitions between bands is already over 1 at 0.3 eV, the lowest energy that is looked at, so no onset is given. A clear window, in which it stays under 1 just above the plasmon, is looked for only where the plasmon lies under 5 eV.", "At 633 nm, depending on the polarisation, the reflectance runs from 49 to 58%, a contrast of 9 points.", "The absorption of a small sphere of it in water has no strong, clear peak between 0.5 and 5 eV, but rises to 47 μm² per μm³ by 5 eV. The sphere's plasmon needs ε₁ near −3.5 and a small ε₂.", "From 0.59 eV to 1.10 eV, ε₁ is negative for one polarisation and positive for another, and that is the widest of several such stretches. But to count as hyperbolic it has to be larger in size than ε₂ in both, and no such range is 0.05 eV wide. Within that stretch it comes nearest at 0.90 eV, where ε is −8.9 + 22i perpendicular to the bc plane and 8.3 + 19i along b."]}, "run_times": {"this_property": ["r²SCAN single point with independent-particle optics (11 atoms, 360 k-points, 180-point k-mesh for the optics, 99 bands, k·p interpolation between the k-points): 39 s on 16 vCPUs (AMD EPYC)."]}}